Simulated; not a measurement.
{"formula": "K2Zn(CN)4", "space_group": "Fd-3m", "property": "the elastic constants, and the bulk, shear and Young's moduli", "method": {"name": "small strains, starting from the crystal as relaxed in RPBE", "program": "our DFT code", "run_in": "RPBE", "as_run": ["Our DFT code strained the relaxed crystal, in RPBE."], "in_general": "The cell is strained slightly along each independent direction, its atoms are relaxed, and the elastic constants are read from the stresses, in the ground state's own method and magnetic order. The moduli are Hill's means for a dense polycrystal at 0 K. They say how a perfect crystal gives at first, and nothing of when it yields or breaks. Our DFT code, VASP or ABINIT gives the forces and stresses, and our own scripts fit the constants to them. Outside our DFT code they also relax the atoms, and they correct VASP's stress for its cutoff."}, "notes": ["Our DFT code strained the relaxed crystal, in RPBE."], "structure": {"origin_choice": 2, "cell": {"a": 12.997}, "sites": [["K", "16c", 0, 0, 0], ["Zn", "8b", 0.375, 0.375, 0.375], ["C", "32e", 0.2844, 0.2844, 0.2844], ["N", "32e", 0.2323, 0.2323, 0.2323]], "relaxed_in": "RPBE", "starting_structure": "a calculated one from the Materials Project"}, "values": {"bulk_modulus_in_GPa": 14, "shear_modulus_in_GPa": 5, "Young's_modulus_in_GPa": 13}, "notes_on_the_results": {"notes": ["Elastic constants in GPa (atoms relaxed under strains of about 1%): C₁₁ = 21.3, C₁₂ = 10.4, C₄₄ = 4.2.", "A polycrystal, by Hill's mean: bulk modulus 14.0 GPa, shear modulus 4.7 GPa, Young's modulus 12.6 GPa, Poisson's ratio 0.35."]}, "run_times": {"this_calculation": ["Our DFT code, RPBE relaxation in a fixed cell for the elastic constants, 2 runs (22 atoms, 4×4×4 k-mesh, 4 steps): 16 s each on 16 vCPUs (Intel Xeon).", "Our DFT code, RPBE relaxation in a fixed cell for the elastic constants (22 atoms, 4×4×4 k-mesh, 1 step): 19 s on 4 vCPUs (Intel Xeon).", "Together these used 9.8 vCPU-minutes."]}}